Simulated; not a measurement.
{"series": "on several surfaces: a surface X displaces CO from Ni(CO)₄", "what_changes": "the surface", "about": "These values are gathered from the members' own records, and the series may have further members that aren't given here. A pair of members is compared in the methods that have both. The methods disagree on it if two put it in opposite orders, each by more than any stated margin, and it's otherwise too close to tell if one is within that margin. Signs are counted likewise. A percentage is null where the mean size is within the margin. Agreement between methods doesn't show that they're right.", "quantities": [{"quantity": "the barrier from the lowest earlier minimum on the surface to the saddle, in eV", "methods_and_checks": [{"for": ["hydroxylated monoclinic HfO₂(-111), with 2.3 terminal OH and 2.3 bridging OH per nm²", "hydroxylated α-Al₂O₃(0001), with 15.3 bridging OH per nm²"], "about": "Plane-wave PAW DFT on slabs in the DFT code, with no zero-point terms. A learned potential proposed the structures, r²SCAN+rVV10 converged them, and any other method is a single point on those. This sort of step hasn't been checked against measurements. Where 17 of our saddles' energies from the gas were set against experiments, mostly for small molecules on silicon and metals, r²SCAN+rVV10 was off by 0.38 eV on average (70% of their mean size), and too low in 16. On the same structures the error was 0.30 eV (55%) in rev-vdW-DF2, 0.28 eV (51%) in RPBE. RPBE has no dispersion term, so can put a state that dispersion binds, as it does a large adsorbed molecule, far too high. The methods' agreement is therefore also counted without it."}, {"for": ["α-cristobalite SiO₂(101) with 4.9 single silanols per nm²", "β-Si₃N₄(0001) with 6.0 NH₂ and 6.0 NH per nm²"], "about": "Plane-wave PAW DFT on slabs in the DFT code, with no zero-point terms. A learned potential proposed the structures, r²SCAN+rVV10 converged them, and any other method is a single point on those. This sort of step hasn't been checked against measurements. Where 17 of our saddles' energies from the gas were set against experiments, mostly for small molecules on silicon and metals, r²SCAN+rVV10 was off by 0.38 eV on average (70% of their mean size), and too low in 16. On the same structures the error was 0.30 eV (55%) in rev-vdW-DF2, 0.28 eV (51%) in RPBE. RPBE has no dispersion term, so can put a state that dispersion binds, as it does a large adsorbed molecule, far too high. The methods' agreement is therefore also counted without it. A value “on a cluster” is a hybrid's on the slab, corrected to the named method on a cluster that is cut from it, and so isn't independent of that hybrid's."}], "members": [{"member": "hydroxylated monoclinic HfO₂(-111), with 2.3 terminal OH and 2.3 bridging OH per nm²", "r²SCAN+rVV10": 1.1, "HSE06-D3(BJ)": 1.09, "rev-vdW-DF2": 1.02, "RPBE": 1.18, "ωB97M-V": 1.22}, {"member": "hydroxylated α-Al₂O₃(0001), with 15.3 bridging OH per nm²", "r²SCAN+rVV10": 1.13, "HSE06-D3(BJ)": 0.96, "rev-vdW-DF2": 1.04, "RPBE": 1.1, "ωB97M-V": 0.91}, {"member": "α-cristobalite SiO₂(101) with 4.9 single silanols per nm²", "r²SCAN+rVV10": 1.3, "HSE06-D3(BJ)": 1.08, "rev-vdW-DF2": 1.18, "RPBE": 1.15, "ωB97M-V": 0.98}, {"member": "β-Si₃N₄(0001) with 6.0 NH₂ and 6.0 NH per nm²", "r²SCAN+rVV10": 1.18, "HSE06-D3(BJ)": 0.99, "rev-vdW-DF2": 1.09, "RPBE": 1.15, "ωB97M-V": 0.91}], "agreement": {"margin": 0.03, "all methods but RPBE": {"on_each_member's_sign": {"agree": 4, "disagree": 0}, "on_each_pair's_order": {"agree": 2, "disagree": 2, "too_close_to_tell": 2}}, "all methods": {"on_each_member's_sign": {"agree": 4, "disagree": 0}, "on_each_pair's_order": {"agree": 1, "disagree": 2, "too_close_to_tell": 3}}, "HSE06-D3(BJ) against r²SCAN+rVV10": {"on_each_member's_sign": {"agree": 4, "disagree": 0}, "on_each_pair's_order": {"agree": 2, "disagree": 1, "too_close_to_tell": 3}, "mean_difference": -0.147, "mean_absolute_difference_as_percent_of_the_mean_size": 12.5, "mean_absolute_difference_in_changes_between_members_as_percent_of_their_mean_size": 100.0}, "rev-vdW-DF2 against r²SCAN+rVV10": {"on_each_member's_sign": {"agree": 4, "disagree": 0}, "on_each_pair's_order": {"agree": 5, "disagree": 0, "too_close_to_tell": 1}, "mean_difference": -0.095, "mean_absolute_difference_as_percent_of_the_mean_size": 8.1, "mean_absolute_difference_in_changes_between_members_as_percent_of_their_mean_size": 18.5}, "ωB97M-V against r²SCAN+rVV10": {"on_each_member's_sign": {"agree": 4, "disagree": 0}, "on_each_pair's_order": {"agree": 2, "disagree": 2, "too_close_to_tell": 2}, "mean_difference": -0.172, "mean_absolute_difference_as_percent_of_the_mean_size": 19.7, "mean_absolute_difference_in_changes_between_members_as_percent_of_their_mean_size": 210.8}, "RPBE against r²SCAN+rVV10": {"on_each_member's_sign": {"agree": 4, "disagree": 0}, "on_each_pair's_order": {"agree": 2, "disagree": 0, "too_close_to_tell": 4}, "mean_difference": -0.0325, "mean_absolute_difference_as_percent_of_the_mean_size": 6.2, "mean_absolute_difference_in_changes_between_members_as_percent_of_their_mean_size": 106.2}}}, {"quantity": "the largest rise on the whole way from the reactants to the products, any desorption included, in eV", "methods_and_checks": [{"for": ["hydroxylated monoclinic HfO₂(-111), with 2.3 terminal OH and 2.3 bridging OH per nm²", "hydroxylated α-Al₂O₃(0001), with 15.3 bridging OH per nm²"], "about": "Plane-wave PAW DFT on slabs in the DFT code, with no zero-point terms. A learned potential proposed the structures, r²SCAN+rVV10 converged them, and any other method is a single point on those. This sort of step hasn't been checked against measurements. Where 17 of our saddles' energies from the gas were set against experiments, mostly for small molecules on silicon and metals, r²SCAN+rVV10 was off by 0.38 eV on average (70% of their mean size), and too low in 16. On the same structures the error was 0.30 eV (55%) in rev-vdW-DF2, 0.28 eV (51%) in RPBE. RPBE has no dispersion term, so can put a state that dispersion binds, as it does a large adsorbed molecule, far too high. The methods' agreement is therefore also counted without it."}, {"for": ["α-cristobalite SiO₂(101) with 4.9 single silanols per nm²", "β-Si₃N₄(0001) with 6.0 NH₂ and 6.0 NH per nm²"], "about": "Plane-wave PAW DFT on slabs in the DFT code, with no zero-point terms. A learned potential proposed the structures, r²SCAN+rVV10 converged them, and any other method is a single point on those. This sort of step hasn't been checked against measurements. Where 17 of our saddles' energies from the gas were set against experiments, mostly for small molecules on silicon and metals, r²SCAN+rVV10 was off by 0.38 eV on average (70% of their mean size), and too low in 16. On the same structures the error was 0.30 eV (55%) in rev-vdW-DF2, 0.28 eV (51%) in RPBE. RPBE has no dispersion term, so can put a state that dispersion binds, as it does a large adsorbed molecule, far too high. The methods' agreement is therefore also counted without it. A value “on a cluster” is a hybrid's on the slab, corrected to the named method on a cluster that is cut from it, and so isn't independent of that hybrid's."}], "members": [{"member": "hydroxylated monoclinic HfO₂(-111), with 2.3 terminal OH and 2.3 bridging OH per nm²", "r²SCAN+rVV10": 1.1, "HSE06-D3(BJ)": 1.09, "rev-vdW-DF2": 1.03, "RPBE": 1.67, "ωB97M-V": 1.22}, {"member": "hydroxylated α-Al₂O₃(0001), with 15.3 bridging OH per nm²", "r²SCAN+rVV10": 1.13, "HSE06-D3(BJ)": 0.96, "rev-vdW-DF2": 1.04, "RPBE": 1.42, "ωB97M-V": 0.91}, {"member": "α-cristobalite SiO₂(101) with 4.9 single silanols per nm²", "r²SCAN+rVV10": 1.36, "HSE06-D3(BJ)": 1.2, "rev-vdW-DF2": 1.23, "RPBE": 1.41, "ωB97M-V": 1.1}, {"member": "β-Si₃N₄(0001) with 6.0 NH₂ and 6.0 NH per nm²", "r²SCAN+rVV10": 1.18, "HSE06-D3(BJ)": 0.99, "rev-vdW-DF2": 1.09, "RPBE": 1.38, "ωB97M-V": 0.91}], "agreement": {"margin": 0.03, "all methods but RPBE": {"on_each_member's_sign": {"agree": 4, "disagree": 0}, "on_each_pair's_order": {"agree": 2, "disagree": 2, "too_close_to_tell": 2}}, "all methods": {"on_each_member's_sign": {"agree": 4, "disagree": 0}, "on_each_pair's_order": {"agree": 0, "disagree": 3, "too_close_to_tell": 3}}, "HSE06-D3(BJ) against r²SCAN+rVV10": {"on_each_member's_sign": {"agree": 4, "disagree": 0}, "on_each_pair's_order": {"agree": 3, "disagree": 1, "too_close_to_tell": 2}, "mean_difference": -0.133, "mean_absolute_difference_as_percent_of_the_mean_size": 11.1, "mean_absolute_difference_in_changes_between_members_as_percent_of_their_mean_size": 66.3}, "rev-vdW-DF2 against r²SCAN+rVV10": {"on_each_member's_sign": {"agree": 4, "disagree": 0}, "on_each_pair's_order": {"agree": 5, "disagree": 0, "too_close_to_tell": 1}, "mean_difference": -0.095, "mean_absolute_difference_as_percent_of_the_mean_size": 8.0, "mean_absolute_difference_in_changes_between_members_as_percent_of_their_mean_size": 21.7}, "ωB97M-V against r²SCAN+rVV10": {"on_each_member's_sign": {"agree": 4, "disagree": 0}, "on_each_pair's_order": {"agree": 2, "disagree": 2, "too_close_to_tell": 2}, "mean_difference": -0.157, "mean_absolute_difference_as_percent_of_the_mean_size": 18.2, "mean_absolute_difference_in_changes_between_members_as_percent_of_their_mean_size": 145.8}, "RPBE against r²SCAN+rVV10": {"on_each_member's_sign": {"agree": 4, "disagree": 0}, "on_each_pair's_order": {"agree": 0, "disagree": 3, "too_close_to_tell": 3}, "mean_difference": 0.277, "mean_absolute_difference_as_percent_of_the_mean_size": 23.3, "mean_absolute_difference_in_changes_between_members_as_percent_of_their_mean_size": 198.8}}}, {"quantity": "the saddle's energy from the gas, in eV", "methods_and_checks": [{"for": ["hydroxylated monoclinic HfO₂(-111), with 2.3 terminal OH and 2.3 bridging OH per nm²", "hydroxylated α-Al₂O₃(0001), with 15.3 bridging OH per nm²"], "about": "Plane-wave PAW DFT on slabs in the DFT code, with no zero-point terms. A learned potential proposed the structures, r²SCAN+rVV10 converged them, and any other method is a single point on those. This sort of step hasn't been checked against measurements. Where 17 of our saddles' energies from the gas were set against experiments, mostly for small molecules on silicon and metals, r²SCAN+rVV10 was off by 0.38 eV on average (70% of their mean size), and too low in 16. On the same structures the error was 0.30 eV (55%) in rev-vdW-DF2, 0.28 eV (51%) in RPBE. RPBE has no dispersion term, so can put a state that dispersion binds, as it does a large adsorbed molecule, far too high. The methods' agreement is therefore also counted without it."}, {"for": ["α-cristobalite SiO₂(101) with 4.9 single silanols per nm²", "β-Si₃N₄(0001) with 6.0 NH₂ and 6.0 NH per nm²"], "about": "Plane-wave PAW DFT on slabs in the DFT code, with no zero-point terms. A learned potential proposed the structures, r²SCAN+rVV10 converged them, and any other method is a single point on those. This sort of step hasn't been checked against measurements. Where 17 of our saddles' energies from the gas were set against experiments, mostly for small molecules on silicon and metals, r²SCAN+rVV10 was off by 0.38 eV on average (70% of their mean size), and too low in 16. On the same structures the error was 0.30 eV (55%) in rev-vdW-DF2, 0.28 eV (51%) in RPBE. RPBE has no dispersion term, so can put a state that dispersion binds, as it does a large adsorbed molecule, far too high. The methods' agreement is therefore also counted without it. A value “on a cluster” is a hybrid's on the slab, corrected to the named method on a cluster that is cut from it, and so isn't independent of that hybrid's."}], "members": [{"member": "hydroxylated monoclinic HfO₂(-111), with 2.3 terminal OH and 2.3 bridging OH per nm²", "r²SCAN+rVV10": 0.29, "HSE06-D3(BJ)": 0.3, "rev-vdW-DF2": 0.48, "RPBE": 1.67, "ωB97M-V": 0.4}, {"member": "hydroxylated α-Al₂O₃(0001), with 15.3 bridging OH per nm²", "r²SCAN+rVV10": 0.65, "HSE06-D3(BJ)": 0.42, "rev-vdW-DF2": 0.67, "RPBE": 1.42, "ωB97M-V": 0.41}, {"member": "α-cristobalite SiO₂(101) with 4.9 single silanols per nm²", "r²SCAN+rVV10": 0.8, "HSE06-D3(BJ)": 0.56, "rev-vdW-DF2": 0.8, "RPBE": 1.41, "ωB97M-V": 0.48}, {"member": "β-Si₃N₄(0001) with 6.0 NH₂ and 6.0 NH per nm²", "r²SCAN+rVV10": 0.76, "HSE06-D3(BJ)": 0.54, "rev-vdW-DF2": 0.77, "RPBE": 1.38, "ωB97M-V": 0.49}], "agreement": {"margin": 0.03, "all methods but RPBE": {"on_each_member's_sign": {"agree": 4, "disagree": 0}, "on_each_pair's_order": {"agree": 4, "disagree": 0, "too_close_to_tell": 2}}, "all methods": {"on_each_member's_sign": {"agree": 4, "disagree": 0}, "on_each_pair's_order": {"agree": 0, "disagree": 4, "too_close_to_tell": 2}}, "HSE06-D3(BJ) against r²SCAN+rVV10": {"on_each_member's_sign": {"agree": 4, "disagree": 0}, "on_each_pair's_order": {"agree": 5, "disagree": 0, "too_close_to_tell": 1}, "mean_difference": -0.17, "mean_absolute_difference_as_percent_of_the_mean_size": 28.0, "mean_absolute_difference_in_changes_between_members_as_percent_of_their_mean_size": 46.3}, "rev-vdW-DF2 against r²SCAN+rVV10": {"on_each_member's_sign": {"agree": 4, "disagree": 0}, "on_each_pair's_order": {"agree": 5, "disagree": 0, "too_close_to_tell": 1}, "mean_difference": 0.055, "mean_absolute_difference_as_percent_of_the_mean_size": 8.8, "mean_absolute_difference_in_changes_between_members_as_percent_of_their_mean_size": 35.4}, "ωB97M-V against r²SCAN+rVV10": {"on_each_member's_sign": {"agree": 4, "disagree": 0}, "on_each_pair's_order": {"agree": 4, "disagree": 0, "too_close_to_tell": 2}, "mean_difference": -0.18, "mean_absolute_difference_as_percent_of_the_mean_size": 37.6, "mean_absolute_difference_in_changes_between_members_as_percent_of_their_mean_size": 80.5}, "RPBE against r²SCAN+rVV10": {"on_each_member's_sign": {"agree": 4, "disagree": 0}, "on_each_pair's_order": {"agree": 0, "disagree": 4, "too_close_to_tell": 2}, "mean_difference": 0.845, "mean_absolute_difference_as_percent_of_the_mean_size": 135.2, "mean_absolute_difference_in_changes_between_members_as_percent_of_their_mean_size": 150.0}}}, {"quantity": "the adsorption energy, in eV", "methods_and_checks": [{"for": ["hydroxylated monoclinic HfO₂(-111), with 2.3 terminal OH and 2.3 bridging OH per nm²", "hydroxylated α-Al₂O₃(0001), with 15.3 bridging OH per nm²"], "about": "Plane-wave PAW DFT on slabs in the DFT code, with no zero-point terms. A learned potential proposed the structures, r²SCAN+rVV10 converged them, and any other method is a single point on those. This sort of step hasn't been checked against measurements. Where 17 of our saddles' energies from the gas were set against experiments, mostly for small molecules on silicon and metals, r²SCAN+rVV10 was off by 0.38 eV on average (70% of their mean size), and too low in 16. On the same structures the error was 0.30 eV (55%) in rev-vdW-DF2, 0.28 eV (51%) in RPBE. RPBE has no dispersion term, so can put a state that dispersion binds, as it does a large adsorbed molecule, far too high. The methods' agreement is therefore also counted without it."}, {"for": ["α-cristobalite SiO₂(101) with 4.9 single silanols per nm²", "β-Si₃N₄(0001) with 6.0 NH₂ and 6.0 NH per nm²"], "about": "Plane-wave PAW DFT on slabs in the DFT code, with no zero-point terms. A learned potential proposed the structures, r²SCAN+rVV10 converged them, and any other method is a single point on those. This sort of step hasn't been checked against measurements. Where 17 of our saddles' energies from the gas were set against experiments, mostly for small molecules on silicon and metals, r²SCAN+rVV10 was off by 0.38 eV on average (70% of their mean size), and too low in 16. On the same structures the error was 0.30 eV (55%) in rev-vdW-DF2, 0.28 eV (51%) in RPBE. RPBE has no dispersion term, so can put a state that dispersion binds, as it does a large adsorbed molecule, far too high. The methods' agreement is therefore also counted without it. A value “on a cluster” is a hybrid's on the slab, corrected to the named method on a cluster that is cut from it, and so isn't independent of that hybrid's."}], "members": [{"member": "hydroxylated monoclinic HfO₂(-111), with 2.3 terminal OH and 2.3 bridging OH per nm²", "r²SCAN+rVV10": -0.82, "HSE06-D3(BJ)": -0.79, "rev-vdW-DF2": -0.54, "RPBE": 0.49, "ωB97M-V": -0.81}, {"member": "hydroxylated α-Al₂O₃(0001), with 15.3 bridging OH per nm²", "r²SCAN+rVV10": -0.48, "HSE06-D3(BJ)": -0.54, "rev-vdW-DF2": -0.37, "RPBE": 0.31, "ωB97M-V": -0.5}, {"member": "α-cristobalite SiO₂(101) with 4.9 single silanols per nm²", "r²SCAN+rVV10": -0.5, "HSE06-D3(BJ)": -0.52, "rev-vdW-DF2": -0.38, "RPBE": 0.26, "ωB97M-V": -0.5}, {"member": "β-Si₃N₄(0001) with 6.0 NH₂ and 6.0 NH per nm²", "r²SCAN+rVV10": -0.42, "HSE06-D3(BJ)": -0.45, "rev-vdW-DF2": -0.33, "RPBE": 0.23, "ωB97M-V": -0.42}], "agreement": {"margin": 0.03, "all methods but RPBE": {"on_each_member's_sign": {"agree": 4, "disagree": 0}, "on_each_pair's_order": {"agree": 5, "disagree": 0, "too_close_to_tell": 1}}, "all methods": {"on_each_member's_sign": {"agree": 0, "disagree": 4}, "on_each_pair's_order": {"agree": 0, "disagree": 4, "too_close_to_tell": 2}}, "HSE06-D3(BJ) against r²SCAN+rVV10": {"on_each_member's_sign": {"agree": 4, "disagree": 0}, "on_each_pair's_order": {"agree": 5, "disagree": 0, "too_close_to_tell": 1}, "mean_difference": -0.02, "mean_absolute_difference_as_percent_of_the_mean_size": 6.3, "mean_absolute_difference_in_changes_between_members_as_percent_of_their_mean_size": 23.0}, "rev-vdW-DF2 against r²SCAN+rVV10": {"on_each_member's_sign": {"agree": 4, "disagree": 0}, "on_each_pair's_order": {"agree": 5, "disagree": 0, "too_close_to_tell": 1}, "mean_difference": 0.15, "mean_absolute_difference_as_percent_of_the_mean_size": 27.0, "mean_absolute_difference_in_changes_between_members_as_percent_of_their_mean_size": 47.5}, "ωB97M-V against r²SCAN+rVV10": {"on_each_member's_sign": {"agree": 4, "disagree": 0}, "on_each_pair's_order": {"agree": 5, "disagree": 0, "too_close_to_tell": 1}, "mean_difference": -0.0025, "mean_absolute_difference_as_percent_of_the_mean_size": 1.4, "mean_absolute_difference_in_changes_between_members_as_percent_of_their_mean_size": 7.4}, "RPBE against r²SCAN+rVV10": {"on_each_member's_sign": {"agree": 0, "disagree": 4}, "on_each_pair's_order": {"agree": 0, "disagree": 4, "too_close_to_tell": 2}, "mean_difference": 0.878, "mean_absolute_difference_as_percent_of_the_mean_size": 158.1, "mean_absolute_difference_in_changes_between_members_as_percent_of_their_mean_size": 164.8}}}, {"quantity": "the reaction energy, in eV", "methods_and_checks": [{"for": ["hydroxylated monoclinic HfO₂(-111), with 2.3 terminal OH and 2.3 bridging OH per nm²", "hydroxylated α-Al₂O₃(0001), with 15.3 bridging OH per nm²"], "about": "Plane-wave PAW DFT on slabs in the DFT code, with no zero-point terms. A learned potential proposed the structures, r²SCAN+rVV10 converged them, and any other method is a single point on those. This sort of step hasn't been checked against measurements. Where 17 of our saddles' energies from the gas were set against experiments, mostly for small molecules on silicon and metals, r²SCAN+rVV10 was off by 0.38 eV on average (70% of their mean size), and too low in 16. On the same structures the error was 0.30 eV (55%) in rev-vdW-DF2, 0.28 eV (51%) in RPBE. RPBE has no dispersion term, so can put a state that dispersion binds, as it does a large adsorbed molecule, far too high. The methods' agreement is therefore also counted without it."}, {"for": ["α-cristobalite SiO₂(101) with 4.9 single silanols per nm²", "β-Si₃N₄(0001) with 6.0 NH₂ and 6.0 NH per nm²"], "about": "Plane-wave PAW DFT on slabs in the DFT code, with no zero-point terms. A learned potential proposed the structures, r²SCAN+rVV10 converged them, and any other method is a single point on those. This sort of step hasn't been checked against measurements. Where 17 of our saddles' energies from the gas were set against experiments, mostly for small molecules on silicon and metals, r²SCAN+rVV10 was off by 0.38 eV on average (70% of their mean size), and too low in 16. On the same structures the error was 0.30 eV (55%) in rev-vdW-DF2, 0.28 eV (51%) in RPBE. RPBE has no dispersion term, so can put a state that dispersion binds, as it does a large adsorbed molecule, far too high. The methods' agreement is therefore also counted without it. A value “on a cluster” is a hybrid's on the slab, corrected to the named method on a cluster that is cut from it, and so isn't independent of that hybrid's."}], "members": [{"member": "hydroxylated monoclinic HfO₂(-111), with 2.3 terminal OH and 2.3 bridging OH per nm²", "r²SCAN+rVV10": 0.18, "HSE06-D3(BJ)": 0.04, "rev-vdW-DF2": 0.35, "RPBE": 1.19, "ωB97M-V": -0.01}, {"member": "hydroxylated α-Al₂O₃(0001), with 15.3 bridging OH per nm²", "r²SCAN+rVV10": 0.35, "HSE06-D3(BJ)": 0.18, "rev-vdW-DF2": 0.4, "RPBE": 1.11, "ωB97M-V": 0.17}, {"member": "α-cristobalite SiO₂(101) with 4.9 single silanols per nm²", "r²SCAN+rVV10": 0.69, "HSE06-D3(BJ)": 0.53, "rev-vdW-DF2": 0.72, "RPBE": 1.15, "ωB97M-V": 0.45}, {"member": "β-Si₃N₄(0001) with 6.0 NH₂ and 6.0 NH per nm²", "r²SCAN+rVV10": 0.26, "HSE06-D3(BJ)": 0.1, "rev-vdW-DF2": 0.3, "RPBE": 0.8, "ωB97M-V": 0.11}], "agreement": {"margin": 0.03, "all methods but RPBE": {"on_each_member's_sign": {"agree": 3, "disagree": 0, "too_close_to_tell": 1}, "on_each_pair's_order": {"agree": 5, "disagree": 1}}, "all methods": {"on_each_member's_sign": {"agree": 3, "disagree": 0, "too_close_to_tell": 1}, "on_each_pair's_order": {"agree": 3, "disagree": 3}}, "HSE06-D3(BJ) against r²SCAN+rVV10": {"on_each_member's_sign": {"agree": 4, "disagree": 0}, "on_each_pair's_order": {"agree": 6, "disagree": 0}, "mean_difference": -0.157, "mean_absolute_difference_as_percent_of_the_mean_size": 42.6, "mean_absolute_difference_in_changes_between_members_as_percent_of_their_mean_size": 5.6}, "rev-vdW-DF2 against r²SCAN+rVV10": {"on_each_member's_sign": {"agree": 4, "disagree": 0}, "on_each_pair's_order": {"agree": 5, "disagree": 1}, "mean_difference": 0.0725, "mean_absolute_difference_as_percent_of_the_mean_size": 19.6, "mean_absolute_difference_in_changes_between_members_as_percent_of_their_mean_size": 26.5}, "ωB97M-V against r²SCAN+rVV10": {"on_each_member's_sign": {"agree": 3, "disagree": 0, "too_close_to_tell": 1}, "on_each_pair's_order": {"agree": 6, "disagree": 0}, "mean_difference": -0.19, "mean_absolute_difference_as_percent_of_the_mean_size": 51.4, "mean_absolute_difference_in_changes_between_members_as_percent_of_their_mean_size": 17.3}, "RPBE against r²SCAN+rVV10": {"on_each_member's_sign": {"agree": 4, "disagree": 0}, "on_each_pair's_order": {"agree": 3, "disagree": 3}, "mean_difference": 0.693, "mean_absolute_difference_as_percent_of_the_mean_size": 187.2, "mean_absolute_difference_in_changes_between_members_as_percent_of_their_mean_size": 115.4}}}]}